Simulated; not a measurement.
{"fragment": "PF2", "formula": "PF2", "face": "tetragonal MoSi₂(112)", "about": "Part of a network of reactions for the thermal atomic layer deposition of MoSi2 on itself. The slab was cut from the crystal at rev-vdW-DF2's lattice (a = 3.215, c = 7.867 Å), and is 8.3 Å thick, with its lowest 57% of atoms held and Si outermost. In rev-vdW-DF2 it had the lowest surface energy of 19 endings of 9 low-index faces that aren't polar, each in its smallest cell, at chemical potentials midway between those of the film's equilibria with its two neighbouring solids. In rev-vdW-DF2's tests of this slab with Cl, CO and an adatom, a finer k-mesh than the energies' moved an energy of adsorption by up to 0.02 eV (1.8%), a wider cell (where the site was the same) by 0.03 eV (2.3%), and more held layers by 0.09 eV (7.4%), where the percentages are of those energies' mean size. Its outer atoms shift off their symmetric places, in patterns that lie within 0.02 eV a cell of one another. The film is taken to be this form of the crystal, though it may grow in another, or be amorphous.", "method": "Plane-wave PAW DFT. rev-vdW-DF2 made the structures and vibrations, from starts that learned potentials proposed, and r²SCAN+rVV10, optB88-vdW and RPBE are single points on those structures. optB88-vdW is close kin to rev-vdW-DF2, so their agreement shows little, and RPBE has no dispersion, so it binds large fragments too weakly. A star marks what is adsorbed. Each fragment is alone in its cell on a clean face, where a film that grows is crowded and rough. Energies are electronic, with no zero-point energy unless they say so. The slab is Mo24Si60, with its lowest 48 atoms held, in a cell of 1.24 nm² by 25 Å, with a dipole correction. Its k-mesh is 2×2 shifted for structures and 3×3 for energies, which are extrapolated from a Gaussian smearing of 0.2 eV. Each energy had a search for lower electronic states. rev-vdW-DF2's also tested for a magnet, and the other methods have spin only where it found one. Free molecules and solids were relaxed in rev-vdW-DF2 too, in cells and meshes of their own, and each method has one cutoff for them and the slab. Atoms count as bonded within 1.22 times the sum of their covalent radii plus 0.1 Å, and hollows of different stacking aren't told apart. Wavenumbers are with the slab held still, so by the reduced mass the stretch of a bond to one of its atoms is too low, by up to about half where that atom is much the lighter.", "search": "The learned potential PET-MAD relaxed 112 starts, which were made by docking it at random sites. It then tried 64 changes to the lowest. Another learned potential relaxed 144 more starts. DFT relaxed 5 of the proposed structures.", "known_errors": ["Against 9 binding energies of H, O and small molecules on Ru, Rh and Ir, derived from measurements, the mean absolute error was 0.33 eV (29% of the mean size) in rev-vdW-DF2, 0.49 (43%) in r²SCAN+rVV10, 0.33 (29%) in optB88-vdW and 0.29 (25%) in RPBE. In rev-vdW-DF2, all of them were too strong. RPBE's error is mostly that of NH₃ and two alkanes, which it binds too weakly or not at all. In rev-vdW-DF2, 7 differences between them of over 0.2 eV (0.61 on average) were 25% off, and 100% had the right sign. So rev-vdW-DF2 missed our pass mark (0.2 eV and 25%, with differences under 50% off and 85% right in sign). Trends between faces are barely tested. No measured case had a halogen, a precursor or a large ligand, or was on Mo or a compound.", "A random 75 early fragments were searched again, about three times as hard and from another seed. In rev-vdW-DF2 that found a state over 0.1 eV lower (3% of a mean formation energy) in 6 of them, by at most 0.8 eV. The larger ones among them had had about 50 to 65 starts on PET-MAD, where later ones have 112."], "first_starts_that_became_something_else_on_PET-MAD": {"PF* + F*": 34, "2 F* + P*": 2}, "formation_energy_eV": {"reaction": "2 HF(g) + PH3(g) → PF2* + 2.5 H2(g)", "rev-vdW-DF2": -1.29, "r²SCAN+rVV10": -1.29, "optB88-vdW": -1.44, "RPBE": -0.72, "range": "0.72 eV, 61% of their mean size (0.15 eV without RPBE)", "signs": "agree"}, "in_rev-vdW-DF2": {"bonded": "P to 1 Si", "bonds_to_the_slab_Å": {"P2–Si(s)": [2.35]}, "own_bonds_Å": {"F1–P2": 1.62, "P2–F3": 1.62}, "bader_charge_e": -0.36, "bader_charges_e": {"F1": -0.8, "P2": 1.24, "F3": -0.8}, "work_function_eV": {"clean": 4.58, "with_it": 4.89}, "largest_move_of_a_slab_atom_Å": 0.1, "wavenumbers_cm-1": "22 25 33 145 169 318 353 742 744", "poses_and_their_eV_above_it_on_the_structures_mesh": [["P to 1 Si", 0.0], ["P to 1 Mo and 1 Si", 0.02], ["P to 1 Mo and 1 Si", 0.08], ["P to 2 Si", 0.2], ["P to 3 Si", 0.37]], "structure_Å": "F1 0.00 0.00 2.75; P2 -1.53 -0.42 2.44; F3 -2.23 1.01 2.76; Si(s) -1.45 -0.28 0.10"}, "run_times": ["a search for a fragment's poses with the learned potential PET-MAD (87 atoms): 589 s on 16 vCPUs (AMD EPYC).", "relaxations with a learned potential, and not DFT (87 atoms): 22 s on one shared H100.", "rev-vdW-DF2 relaxation of a slab, 6 runs (84 to 87 atoms): 23 to 177 s each on 16 vCPUs (AMD EPYC).", "rev-vdW-DF2 single point on a slab, with a search for lower electronic states, 4 runs (84 to 87 atoms): 16 to 341 s each on 16 vCPUs (AMD EPYC).", "r²SCAN+rVV10 single point on a slab, with a search for lower electronic states, 2 runs (84 to 87 atoms): 92 to 144 s each on 16 vCPUs (AMD EPYC).", "optB88-vdW single point on a slab, with a search for lower electronic states, 2 runs (84 to 87 atoms): 29 to 52 s each on 16 vCPUs (AMD EPYC).", "RPBE single point on a slab, with a search for lower electronic states, 2 runs (84 to 87 atoms): 36 to 41 s each on 16 vCPUs (AMD EPYC).", "rev-vdW-DF2 force constants of an adsorbate by finite differences in the DFT code (87 atoms): 258 s on 16 vCPUs (AMD EPYC)."]}